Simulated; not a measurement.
{"series": "Guests put into the same voids of amorphous WSi₂, in which only the guest changes", "guest": "Bi", "host": "amorphous WSi₂", "what": "One extra Bi atom, put in turn into each cell's roomiest void and the roomiest that lies 4.5 Å or more from that, and the lowest way that was found out of the place in which it comes to rest. That can be the site of a host atom, which it has pushed away. These are single hops, often uphill or with neighbours moving too, and not a path across the film.", "method": "Plane-wave PAW DFT in our DFT code, in neutral cells at the host's own lattice, with a Gaussian smearing of 0.1 eV and no vibrational terms. r²SCAN relaxed the atoms to about 0.025 eV/Å, and ran climbing-image elastic bands to 0.06, at the one k-point (¼, ¼, ¼) and without the program's default test that a top has only one unstable direction. Its energies are single points with a search for lower electronic states, on a shifted 2×2×2 mesh, with a smooth cutoff centred on 510 eV, and are extrapolated to no smearing. PBEsol and RPBE have the same structures, scaled to the host's volume in that functional, with no relaxation or search of their own, so a very low barrier can come out negative. They start from r²SCAN's state, or for a foreign guest from V to Ni afresh, with a moment on it.", "search": "The learned potential PET-MAD-S 1.6 let the guest fall, up to six times, to any lower state that it found within 2 Å or behind a barrier under 0.3 eV. It then pulled it in up to 16 directions until it rested in a well 2 Å or more away, and relaxed up to six of those paths. r²SCAN ran up to four of the lowest. From r²SCAN's start, another learned potential then made bands to up to 32 points around the guest, and r²SCAN ran up to three of the lowest. Where r²SCAN met a lower start, both searches proposed again from there, for up to six rounds in all. r²SCAN's lowest band from the last start that moves the guest 1.8 Å or more is given, with any that ends in a well preferred. In 1 of the voids a like guest's result pointed to a much lower path or site, so its path, or its whole structure with this guest in its place, was tried too, with more rounds from any lower start. ", "definitions": "The solution energy is the cell's with the guest, less the host's and that of an atom of the guest's element. Where the host relaxed to a lower state once the guest was taken out, that state is the reference (host_settled_by_eV). The barrier is the path's top over its start, and the top over the element is the sum of those two. Any settling of the glass along the path counts in its top and end. Where the guest's resting place includes the chief moves of a still lower state, which the same cell reached once a guest was taken out in another run, that one is the reference (host_settled_in_another_run_by_eV). An element's reference is its crystal, relaxed in each functional: rhombohedral Bi. A rate is (kT/h) exp(−barrier/kT), with that prefactor assumed, for a guest that is already at the start. It ignores the hop back, and so is no rate of diffusion. Neighbours lie within 0.45 Å of the sum of the two covalent radii. Charges and volumes are Bader's, and are null where the program warned of unstable basins at or beside the guest, and for Be, whose charges proved erratic. Moments are Hirshfeld's, and in a host that is otherwise no magnet a small one on the cell alone may be an artefact. atoms_near lists those within 3.6 Å of the guest, by their x, y and z from it in Å. band is at the one k-point, and gives each image's distance of the guest from its start in Å, and its energy in eV. Of the other bands, an unfinished one was usually stopped as too high, so its top is no saddle, and one to no well ends under 0.05 eV below its top. band's_warnings are the program's own codes. estimated_change_at_a_relaxed_volume_eV comes from the pressures and the bulk modulus, and isn't included in any value.", "lab_check": "This missed its check. It rests on three loose measurements of Cu's activation energy, with a mark of 25% on average. The last probably includes the energy of solution, and our mean top over the element is 58% under it. We found no value that we could use for amorphous Ta–N, Ta–Si–N, Ti–Si–N, W–N or a carbide. In 32 scored cases in metallic glasses the same barrier was on average 53% off, and too low in all. So these single hops' barriers and rates shouldn't be taken for those of long-range diffusion. No solution energy was checked.", "known_errors": "Sites differ, so in nitrides and carbides a case's mean solution energy has a standard error of about 0.24 eV (34% of its typical size), and its mean barrier one of 0.23 eV (18%). In other hosts those are 0.16 eV (26%) and 0.18 eV (16%). A missed path leaves a barrier too high, and a missed site leaves a solution energy too high and usually its barrier too low. A settling of the glass that no run exposed counts as binding, and leaves a solution energy too low. The later rounds of the search lowered the first round's top by over 0.1 eV in 161 of 791 voids. In 5% of hops the motion across the top is chiefly the host's, so the barrier of the guest's own step may differ. In 15 cases, a search twice as hard from another seed moved 90 solution energies by a mean of 0.24 eV (31% of their mean size): 22 down and 14 up by over 0.1 eV, and at worst by 2.0. It moved 88 barriers by a mean of 0.29 eV (22% of their mean size): 22 down and 24 up by over 0.1 eV, and at worst by 2.5. It moved those 15 cases' mean barriers by a mean of 0.16 eV (12% of their mean size). Going from the one k-point to the mesh moved 1309 barriers of voids and vacancies by a mean of 0.05 eV (5% of their mean size), and a 3×3×3 mesh then moved 16 voids' barriers by a mean of 0.02 eV (1% of their mean size). VASP's r²SCAN, on the same structures, differed from 23 barriers by a mean of 0.005 eV (0.5% of their mean size). The test of a top's order left 13 voids' barriers unchanged, 12 of them in metallic glasses. Three more, in trial cells of nitrides, gave no comparison, as the repeat found a lower start. No larger cell was tried.", "the_host": {"cells": "3 periodic cells with no surface, chosen from four or five for a low energy and no strong Bragg peak, though so small a cell can be partly ordered or demixed. Learned potentials quenched them from the melt (NEP89, under 1 GPa, at about 2 and 10 K/ps). The learned PET-MAD-S 1.6 annealed each briefly and kept whichever of 580 or more local disturbances, swaps of unlike atoms among them, lowered it, and r²SCAN relaxed it to about zero stress. Such a glass can still settle further, and a deposited film can be more porous, less pure or crystalline.", "atoms_in_a_cell": {"Si": 72, "W": 36}, "in_r²SCAN_without_spin": {"density_g_cm3": 9.02, "one_cell's_rough_bulk_modulus_GPa": 180, "states_at_the_Fermi_level_per_eV_and_atom": 0.32, "mean_Bader_charges_e": {"Si": -0.1, "W": 0.2}}}, "over_the_voids": {"solution_energy_eV": {"count": 6, "mean": {"r²SCAN": 2.61, "PBEsol": 2.29, "RPBE": 2.5}, "r²SCAN's_range": [2.0, 3.14], "r²SCAN's_standard_error": 0.18, "methods'_agreement_beyond_0.05_eV": {"on_each_member's_sign": {"agree": 6, "disagree": 0}, "on_each_pair's_order": {"agree": 13, "disagree": 0, "too_close_to_tell": 2}}}, "barrier_eV": {"count": 6, "mean": {"r²SCAN": 1.33, "PBEsol": 1.14, "RPBE": 1.12}, "r²SCAN's_range": [0.66, 2.33], "r²SCAN's_standard_error": 0.22, "methods'_agreement_beyond_0.05_eV": {"on_each_member's_sign": {"agree": 6, "disagree": 0}, "on_each_pair's_order": {"agree": 13, "disagree": 0, "too_close_to_tell": 2}}}, "top_over_the_element_eV": {"count": 6, "mean": {"r²SCAN": 3.94, "PBEsol": 3.43, "RPBE": 3.62}, "r²SCAN's_range": [3.26, 4.98], "r²SCAN's_standard_error": 0.26, "methods'_agreement_beyond_0.05_eV": {"on_each_member's_sign": {"agree": 6, "disagree": 0}, "on_each_pair's_order": {"agree": 13, "disagree": 1, "too_close_to_tell": 1}}}}, "voids": [{"cell": 1, "solution_energy_eV": {"r²SCAN": 3.14, "PBEsol": 3.02, "RPBE": 3.09}, "barrier_eV": {"r²SCAN": 1.18, "PBEsol": 0.93, "RPBE": 0.95}, "top_over_the_element_eV": {"r²SCAN": 4.33, "PBEsol": 3.95, "RPBE": 4.04}, "end_over_start_eV": {"r²SCAN": 1.13, "PBEsol": 0.88, "RPBE": 0.93}, "log10_of_the_hop's_rate_per_s": {"100 °C": {"r²SCAN": -3.1, "PBEsol": 0.3, "RPBE": 0.0, "spread": 3.4}, "400 °C": {"r²SCAN": 4.3, "PBEsol": 6.2, "RPBE": 6.0, "spread": 1.9}}, "host_settled_by_eV": {"r²SCAN": 0.21}, "in_r²SCAN": {"start's_distance_from_the_void_Å": 1.2, "at_the_start": {"neighbours": {"Si": {"count": 4, "shortest_Å": 2.65, "mean_Å": 2.76}, "W": {"count": 4, "shortest_Å": 2.82, "mean_Å": 3.12}}, "charge_e": 0.21, "volume_Å³": 21.5, "moment_μB": 0.0, "atoms_near": "Si 2.43 -0.93 0.50; Si 0.38 2.26 1.51; Si -2.53 -0.56 -0.98; W -2.11 1.69 0.83; Si 0.00 0.08 -2.88; W 0.65 -2.37 1.58; Si 1.52 -2.26 -1.40; W 2.84 1.50 0.58; Si 0.04 -0.62 3.25; Si -0.70 3.16 -0.75; Si 1.65 2.74 -1.14; W -0.98 -2.26 -2.47; Si -1.90 -2.29 1.87"}, "host_atoms_displaced_over_1_Å_at_the_start": {"Si": 3}, "rise_in_the_cell's_pressure_on_insertion_GPa": 3.79, "estimated_change_at_a_relaxed_volume_eV": {"solution_energy": -0.46, "barrier": 0.05}, "at_the_top": {"neighbours": {"Si": {"count": 5, "shortest_Å": 2.55, "mean_Å": 2.77}, "W": {"count": 2, "shortest_Å": 2.64, "mean_Å": 2.75}}, "charge_e": 0.11, "volume_Å³": 21.1, "moment_μB": 0.0}, "moving_most_across_the_top": "the guest", "at_the_end": {"neighbours": {"Si": {"count": 4, "shortest_Å": 2.6, "mean_Å": 2.76}, "W": {"count": 3, "shortest_Å": 2.63, "mean_Å": 2.82}}, "charge_e": 0.06, "volume_Å³": 20.5, "moment_μB": 0.0}, "jump_Å": 2.33, "neighbours_left_behind": 6, "other_atoms_that_moved_over_1_Å": ["Si 1.7", "Si 1.2"], "band": [[0.0, 0.0], [0.2, 0.19], [0.4, 0.64], [0.8, 1.1], [0.9, 0.9], [1.0, 0.87], [1.1, 0.86], [1.5, 0.94], [1.9, 1.14], [2.3, 1.06]], "other_bands'_tops_eV": ["1.19", "1.43", "1.38 (unfinished)", "1.87 (unfinished)"], "moved_with_spin": false, "rise_in_the_cell's_pressure_from_start_to_top_GPa": -0.21}}, {"cell": 1, "solution_energy_eV": {"r²SCAN": 2.67, "PBEsol": 2.09, "RPBE": 2.41}, "end_over_start_eV": {"PBEsol": 1.16, "RPBE": 1.06}, "log10_of_the_hop's_rate_per_s": {"100 °C": {"r²SCAN": -5.3, "PBEsol": -3.6, "RPBE": -2.4, "spread": 2.9}, "400 °C": {"r²SCAN": 3.1, "PBEsol": 4.0, "RPBE": 4.7, "spread": 1.6}}, "host_settled_in_another_run_by_eV": {"r²SCAN": 0.3}, "in_r²SCAN": {"start's_distance_from_the_void_Å": 2.8, "at_the_start": {"neighbours": {"Si": {"count": 5, "shortest_Å": 2.66, "mean_Å": 2.91}, "W": {"count": 3, "shortest_Å": 2.73, "mean_Å": 2.89}}, "charge_e": null, "moment_μB": 0.0, "atoms_near": "Si 0.47 2.38 -1.08; W 2.21 -1.59 0.14; W -2.58 0.09 0.97; Si 0.26 -2.72 1.16; Si 0.00 -1.03 -2.78; Si -2.30 -1.11 -1.54; Si -1.24 2.12 1.71; Si 2.19 0.19 2.21; Si 3.09 0.73 -0.10; W -0.42 -2.95 -1.17; Si -1.10 -0.01 3.13; Si -2.29 -2.53 0.42; Si 2.53 0.01 -2.51"}, "host_atoms_displaced_over_1_Å_at_the_start": {"Si": 4}, "rise_in_the_cell's_pressure_on_insertion_GPa": 3.14, "estimated_change_at_a_relaxed_volume_eV": {"solution_energy": -0.37, "barrier": -0.02}, "at_the_top": {"neighbours": {"Si": {"count": 5, "shortest_Å": 2.69, "mean_Å": 2.9}, "W": {"count": 4, "shortest_Å": 2.8, "mean_Å": 3.0}}, "charge_e": 0.12, "volume_Å³": 21.9, "moment_μB": 0.0, "atoms_near": "Si 2.18 -1.32 -0.86; W -1.43 0.03 2.41; Si -0.75 2.68 -0.90; Si 1.59 2.38 0.59; Si -1.55 -2.44 -0.67; Si 0.87 -1.54 2.41; Si -1.16 0.90 -2.67; W -2.82 0.98 -0.63; W 1.46 1.28 -2.39; W 0.62 -3.00 0.24; Si -1.30 -2.48 1.78; Si -2.07 2.31 1.34; Si 0.10 1.99 2.85"}, "moving_most_across_the_top": "Si, 5.4 Å from the guest", "at_the_end": {"neighbours": {"Si": {"count": 4, "shortest_Å": 2.72, "mean_Å": 2.89}, "W": {"count": 5, "shortest_Å": 2.87, "mean_Å": 3.03}}, "charge_e": 0.12, "volume_Å³": 21.9, "moment_μB": 0.0}, "jump_Å": 2.06, "neighbours_left_behind": 4, "other_atoms_that_moved_over_1_Å": ["Si 1.7", "Si 1.4", "Si 1.3", "Si 1.2"], "band": [[0.0, 0.0], [0.1, 0.06], [0.0, 0.06], [0.2, 0.3], [0.4, 0.56], [0.7, 0.7], [1.1, 0.9], [1.4, 1.03], [1.6, 1.12], [1.7, 1.3], [2.1, 1.22]], "other_bands'_tops_eV": ["1.87", "1.15 (to no well)", "1.15 (to no well)", "2.35 (unfinished)"], "moved_with_spin": false, "rise_in_the_cell's_pressure_from_start_to_top_GPa": 0.1}}, {"cell": 2, "solution_energy_eV": {"r²SCAN": 2.22, "PBEsol": 1.96, "RPBE": 2.14}, "barrier_eV": {"r²SCAN": 1.2, "PBEsol": 0.92, "RPBE": 0.96}, "top_over_the_element_eV": {"r²SCAN": 3.42, "PBEsol": 2.87, "RPBE": 3.1}, "end_over_start_eV": {"r²SCAN": 1.02, "PBEsol": 0.87, "RPBE": 0.92}, "log10_of_the_hop's_rate_per_s": {"100 °C": {"r²SCAN": -3.3, "PBEsol": 0.5, "RPBE": -0.1, "spread": 3.8}, "400 °C": {"r²SCAN": 4.2, "PBEsol": 6.3, "RPBE": 5.9, "spread": 2.1}}, "in_r²SCAN": {"start's_distance_from_the_void_Å": 1.2, "at_the_start": {"neighbours": {"Si": {"count": 5, "shortest_Å": 2.67, "mean_Å": 2.88}, "W": {"count": 3, "shortest_Å": 2.79, "mean_Å": 3.05}}, "charge_e": 0.21, "volume_Å³": 22.7, "moment_μB": 0.0, "atoms_near": "Si 0.57 2.50 -0.73; W -1.69 1.20 -1.86; Si 0.59 -2.72 -0.46; Si 2.23 -1.10 1.40; Si -2.80 -0.76 -0.84; Si -0.46 -1.54 2.57; W 2.42 1.46 1.14; Si -2.64 -0.71 1.59; W -1.06 -1.89 -2.49; Si 0.49 2.02 2.67; Si -1.79 -2.93 -0.23"}, "host_atoms_displaced_over_1_Å_at_the_start": {"Si": 3}, "rise_in_the_cell's_pressure_on_insertion_GPa": 2.81, "estimated_change_at_a_relaxed_volume_eV": {"solution_energy": -0.23, "barrier": 0.07}, "at_the_top": {"neighbours": {"Si": {"count": 7, "shortest_Å": 2.73, "mean_Å": 2.95}, "W": {"count": 3, "shortest_Å": 2.88, "mean_Å": 3.16}}, "charge_e": 0.36, "volume_Å³": 22.2, "moment_μB": 0.0}, "moving_most_across_the_top": "the guest", "at_the_end": {"neighbours": {"Si": {"count": 5, "shortest_Å": 2.82, "mean_Å": 2.9}, "W": {"count": 3, "shortest_Å": 2.8, "mean_Å": 2.94}}, "charge_e": 0.22, "volume_Å³": 21.6, "moment_μB": 0.0}, "jump_Å": 2.85, "neighbours_left_behind": 6, "other_atoms_that_moved_over_1_Å": ["Si 1.9", "Si 1.1", "Si 1.0"], "band": [[0.0, 0.0], [0.6, 0.23], [1.2, 0.0], [1.3, 0.32], [1.5, 0.63], [1.7, 0.88], [2.2], [2.7, 0.86], [2.9, 0.49], [2.9, 0.68], [2.9, 0.88]], "band's_warnings": ["neb_end_point"], "moved_with_spin": false, "rise_in_the_cell's_pressure_from_start_to_top_GPa": -0.46}}, {"cell": 2, "doubts": ["Some of these results are doubtful; see the notes after them."], "solution_energy_eV": {"r²SCAN": 2.0, "PBEsol": 1.94, "RPBE": 2.17}, "barrier_eV": {"r²SCAN": 1.26, "PBEsol": 1.06, "RPBE": 1.11}, "top_over_the_element_eV": {"r²SCAN": 3.26, "PBEsol": 3.01, "RPBE": 3.28}, "end_over_start_eV": {"r²SCAN": 0.94, "PBEsol": 0.91, "RPBE": 0.88}, "log10_of_the_hop's_rate_per_s": {"100 °C": {"r²SCAN": -4.2, "PBEsol": -1.5, "RPBE": -2.1, "spread": 2.7}, "400 °C": {"r²SCAN": 3.7, "PBEsol": 5.2, "RPBE": 4.9, "spread": 1.5}}, "host_settled_in_another_run_by_eV": {"r²SCAN": 0.26}, "in_r²SCAN": {"start's_distance_from_the_void_Å": 1.1, "at_the_start": {"neighbours": {"Si": {"count": 3, "shortest_Å": 2.63, "mean_Å": 2.8}, "W": {"count": 3, "shortest_Å": 2.91, "mean_Å": 3.09}}, "charge_e": 0.25, "volume_Å³": 22.4, "moment_μB": 0.0}, "host_atoms_displaced_over_1_Å_at_the_start": {"Si": 9, "W": 2}, "rise_in_the_cell's_pressure_on_insertion_GPa": 2.2, "estimated_change_at_a_relaxed_volume_eV": {"solution_energy": -0.24, "barrier": -0.01}, "at_the_top": {"neighbours": {"Si": {"count": 6, "shortest_Å": 2.78, "mean_Å": 2.92}, "W": {"count": 2, "shortest_Å": 3.0, "mean_Å": 3.01}}, "charge_e": null, "moment_μB": 0.0, "atoms_near": "Si -1.08 0.38 -2.53; Si 1.88 1.68 -1.44; Si -0.75 -2.83 0.38; Si 1.93 -2.23 -0.22; Si -0.03 2.12 2.06; Si 0.90 -2.02 1.98; W 2.18 1.80 1.01; W -1.90 -1.71 -1.61; Si -3.04 -0.59 0.24; Si -1.88 2.48 -0.42; Si 2.91 -0.55 1.57; Si -1.38 -1.53 2.89"}, "moving_most_across_the_top": "Si, 6.8 Å from the guest", "at_the_end": {"neighbours": {"Si": {"count": 4, "shortest_Å": 2.79, "mean_Å": 2.86}, "W": {"count": 2, "shortest_Å": 3.1, "mean_Å": 3.1}}, "charge_e": 0.35, "volume_Å³": 22.8, "moment_μB": 0.0}, "jump_Å": 2.23, "neighbours_left_behind": 4, "other_atoms_that_moved_over_1_Å": ["Si 2.1", "Si 2.0", "Si 1.8", "Si 1.3", "Si 1.2"], "band": [[0.0, 0.0], [0.2, 0.15], [0.5, 0.59], [1.0, 0.75], [1.2, 0.92], [1.4, 1.04], [1.5], [1.6, 1.19], [1.9, 1.14], [2.1], [2.2, 0.88]], "other_bands'_tops_eV": ["2.34 (unfinished)"], "moved_with_spin": false, "rise_in_the_cell's_pressure_from_start_to_top_GPa": 0.05}, "notes_on_the_results": {"doubts": ["The guest was still finding lower places when its search ended, so fewer ways out of the last were tried."]}}, {"cell": 3, "took_the_site_of_a_host_atom": "Si", "doubts": ["Some of these results are doubtful; see the notes after them."], "solution_energy_eV": {"r²SCAN": 2.65, "PBEsol": 2.29, "RPBE": 2.45}, "barrier_eV": {"r²SCAN": 2.33, "PBEsol": 2.11, "RPBE": 2.0}, "top_over_the_element_eV": {"r²SCAN": 4.98, "PBEsol": 4.41, "RPBE": 4.44}, "end_over_start_eV": {"r²SCAN": 1.31, "PBEsol": 1.02, "RPBE": 1.03}, "log10_of_the_hop's_rate_per_s": {"100 °C": {"r²SCAN": -18.6, "PBEsol": -15.7, "RPBE": -14.1, "spread": 4.5}, "400 °C": {"r²SCAN": -4.3, "PBEsol": -2.7, "RPBE": -1.8, "spread": 2.5}}, "in_r²SCAN": {"start's_distance_from_the_void_Å": 2.2, "at_the_start": {"neighbours": {"Si": {"count": 4, "shortest_Å": 2.8, "mean_Å": 2.88}, "W": {"count": 3, "shortest_Å": 2.79, "mean_Å": 2.96}}, "charge_e": 0.16, "volume_Å³": 21.9, "moment_μB": 0.0}, "host_atoms_displaced_over_1_Å_at_the_start": {"Si": 2}, "rise_in_the_cell's_pressure_on_insertion_GPa": 3.22, "estimated_change_at_a_relaxed_volume_eV": {"solution_energy": -0.29, "barrier": -0.13}, "at_the_top": {"neighbours": {"Si": {"count": 5, "shortest_Å": 2.54, "mean_Å": 2.8}, "W": {"count": 4, "shortest_Å": 2.85, "mean_Å": 2.97}}, "charge_e": 0.17, "volume_Å³": 20.6, "moment_μB": 0.0}, "moving_most_across_the_top": "Si, 2.5 Å from the guest", "at_the_end": {"neighbours": {"Si": {"count": 6, "shortest_Å": 2.67, "mean_Å": 2.92}, "W": {"count": 3, "shortest_Å": 2.77, "mean_Å": 2.9}}, "charge_e": 0.27, "volume_Å³": 20.3, "moment_μB": 0.0}, "jump_Å": 3.43, "neighbours_left_behind": 7, "other_atoms_that_moved_over_1_Å": ["Si 2.4", "Si 2.0", "W 1.6", "Si 1.5", "Si 1.3", "Si 1.2", "Si 1.1"], "band": [[0.0, 0.0], [0.3, 0.33], [1.8, 1.42], [1.8, 1.44], [2.0, 2.27], [1.9, 1.18], [1.9, 1.23], [2.0, 1.72], [2.1, 1.89], [2.1, 1.56], [3.4, 1.02]], "band's_warnings": ["neb_end_point"], "other_bands'_tops_eV": ["3.32 (unfinished)", "3.33 (unfinished)"], "moved_with_spin": false, "rise_in_the_cell's_pressure_from_start_to_top_GPa": 0.67}, "notes_on_the_results": {"doubts": ["The motion across the top is chiefly that of other atoms, so the barrier of the hopping atom's own step may differ."]}}, {"cell": 3, "solution_energy_eV": {"r²SCAN": 2.98, "PBEsol": 2.41, "RPBE": 2.78}, "barrier_eV": {"r²SCAN": 0.66, "PBEsol": 0.62, "RPBE": 0.55}, "top_over_the_element_eV": {"r²SCAN": 3.64, "PBEsol": 3.04, "RPBE": 3.32}, "end_over_start_eV": {"r²SCAN": -1.2, "PBEsol": -1.18, "RPBE": -1.19}, "log10_of_the_hop's_rate_per_s": {"100 °C": {"r²SCAN": 4.0, "PBEsol": 4.5, "RPBE": 5.5, "spread": 1.5}, "400 °C": {"r²SCAN": 8.2, "PBEsol": 8.5, "RPBE": 9.1, "spread": 0.9}}, "in_r²SCAN": {"start's_distance_from_the_void_Å": 0.6, "at_the_start": {"neighbours": {"Si": {"count": 1, "shortest_Å": 2.82, "mean_Å": 2.82}, "W": {"count": 4, "shortest_Å": 2.72, "mean_Å": 2.79}}, "charge_e": 0.11, "volume_Å³": 20.7, "moment_μB": 0.0, "atoms_near": "W -0.67 -2.15 1.52; W -0.54 1.83 -2.01; W 1.02 2.53 0.67; Si 1.39 0.12 -2.46; W 0.15 -2.38 -1.56; Si 1.69 -2.49 0.67; Si 0.52 1.19 2.81; Si -1.54 2.68 0.26; Si -2.83 -1.30 0.20; Si 2.86 1.19 -0.38; Si -1.23 -0.61 -2.88; Si -2.24 -0.36 2.25; Si -2.88 0.89 -1.09; Si 2.77 0.84 1.97"}, "host_atoms_displaced_over_1_Å_at_the_start": {"Si": 2}, "rise_in_the_cell's_pressure_on_insertion_GPa": 2.61, "estimated_change_at_a_relaxed_volume_eV": {"solution_energy": -0.19, "barrier": -0.06}, "at_the_top": {"neighbours": {"Si": {"count": 4, "shortest_Å": 2.75, "mean_Å": 2.85}, "W": {"count": 4, "shortest_Å": 2.73, "mean_Å": 2.83}}, "charge_e": 0.15, "volume_Å³": 20.5, "moment_μB": 0.0}, "moving_most_across_the_top": "Si, 2.8 Å from the guest", "at_the_end": {"neighbours": {"Si": {"count": 4, "shortest_Å": 2.76, "mean_Å": 2.89}, "W": {"count": 4, "shortest_Å": 2.86, "mean_Å": 2.91}}, "charge_e": 0.12, "volume_Å³": 20.9, "moment_μB": 0.0}, "jump_Å": 2.61, "neighbours_left_behind": 3, "other_atoms_that_moved_over_1_Å": ["Si 2.3", "Si 1.6", "Si 1.3", "Si 1.2"], "band": [[0.0, 0.0], [0.1, 0.11], [0.1, 0.26], [0.2, 0.23], [0.4, 0.66], [1.0, 0.62], [1.4, 0.55], [2.0, 0.03], [2.5, -0.86], [2.6, -1.1]], "other_bands'_tops_eV": ["0.80", "3.63 (unfinished)", "1.08 (unfinished)"], "moved_with_spin": false, "rise_in_the_cell's_pressure_from_start_to_top_GPa": 0.37}}], "run_times": ["a search for paths on the learned potential PET-MAD-S 1.6 (109 atoms): 4,964 s on 16 vCPUs (AMD EPYC).", "r²SCAN relaxations and elastic bands in our DFT code, for a guest in a void, 16 runs (109 atoms): 20 to 122 s each on one H100.", "searches for saddles and their ends with a learned potential, and not DFT, 8 runs (109 atoms): 21 to 51 s each on one shared H100.", "searches for lower electronic states, and single points in r²SCAN, PBEsol and RPBE, in our DFT code, 8 runs (108 to 109 atoms): 25 to 74 s each on one H100.", "a search for paths on the learned potential PET-MAD-S 1.6, 2 runs (109 atoms): 1,921 to 2,705 s each on 4 vCPUs (AMD EPYC).", "r²SCAN relaxation of an element's crystal in our DFT code (2 atoms): 18 s on 8 vCPUs (AMD EPYC).", "PBEsol relaxation of an element's crystal in our DFT code (2 atoms): 12 s on 8 vCPUs (AMD EPYC).", "RPBE relaxation of an element's crystal in our DFT code (2 atoms): 13 s on 8 vCPUs (AMD EPYC).", "searches for lower electronic states, and single points in r²SCAN, PBEsol and RPBE, in our DFT code, 2 runs (108 atoms): 21 to 27 s each on one H200."]}